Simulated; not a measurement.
{"material": "amorphous Ge₃₄Te₃₇Se₂₉", "nominal_atomic_percent": {"Ge": 34.0, "Se": 29.0, "Te": 37.0}, "how_its_cells_were_made": "A learned potential (a NEP) cooled 6 melts of about 100 atoms (starting temperature 1200 K) at 0.7 K/ps, under 0.3 GPa, and another, PET-MAD, annealed them. VASP, in r²SCAN+rVV10 without spin, then relaxed each glass's atoms and volume at 0 K. The melts were cooled under a load, which was chosen to bring six trial glasses near their measured densities. So fast a quench leaves more disorder than a real glass has, and the composition may really crystallise or unmix.", "cells": 6, "density": {"method": "The volume that VASP's r²SCAN+rVV10 gave after the learned potential's quench.", "known_error": "It was about 4% under the measured density in 32 chalcogenide glasses and films.", "g_per_cm3": 4.98}, "thermal_conductivity": {"method": "Calculated by the harmonic theory of Allen and Feldman, in r²SCAN+rVV10 without spin, by our plane-wave PAW DFT code. That relaxed each cell's atoms again at its volume, to 0.003 eV/Å, and found its force constants by perturbation theory, at 300 eV and Γ. They were interpolated to 4×4×4 wavevectors, with the long-ranged forces of the Born charges. Those forces are left out in cell 4, where the filled and empty levels at that k-point, which may be a defect's, lie within 0.5 eV, and the levels there are smeared by 0.05 eV. A mode's diffusivity sums its couplings to the others by the heat flux, and we gave that sum's delta function a Gaussian's standard deviation of 0.33 to 0.34 meV, which is four spacings of the lower half of the modes. The modes have Bose–Einstein statistics, and the structure is frozen at every temperature. Anharmonicity, the long free paths of sound waves, any electrons' heat and a film's interfaces are left out.", "known_error": "It usually reads low, and it failed its check on changes. For about 35 chalcogenide glasses and films at room temperature, it gave a median of about 0.75 of the measured value, and 0.6 to 1.15 for eight in ten. Most bulk selenides read about 0.7, as did Ge₂Sb₂Te₅, the best-measured film, while one laboratory's films and two Te-rich glasses mostly read high. It followed the changes among bulk Ge–Ga–Se glasses, but among like tellurides it did worse than assuming none. Other temperatures are unchecked, and many such glasses soften or crystallise below 600 K.", "numerical_tests": "In tests on about ten chalcogenide cells, another k-point moved the value at 300 K by up to 4%, and the recommended 500 eV by about 1% at most. Leaving out the Born charges' forces lowered it by 2 to 6%. VASP's force constants, with our own sum, gave 7% more in one cell. Twice the atoms moved GeSe₂'s by −1 ± 3%.", "cautions": ["Some of these results are doubtful; see the notes after them."], "at_300_k_w_per_m_k": 0.142, "its_standard_error_over_the_cells": 0.001, "by_cell_at_300_k_w_per_m_k": {"1": 0.146, "2": 0.145, "3": 0.14, "4": 0.138, "5": 0.139, "6": 0.142}, "thermal_diffusivity_at_300_k_mm2_per_s": 0.113, "by_temperature_w_per_m_k": {"100 K": 0.131, "150 K": 0.137, "200 K": 0.14, "250 K": 0.141, "300 K": 0.142, "400 K": 0.142, "500 K": 0.143, "600 K": 0.143}, "notes_on_the_results": {"cautions": ["In cells 2 and 3, some interpolated modes away from Γ are imaginary, and are left out."]}}, "minimum_thermal_conductivity": {"method": "Cahill and Pohl's formula, for comparison, with the speeds of sound from Voigt's averages of VASP's r²SCAN+rVV10 elastic constants. For those a learned potential proposed how the ions follow a strain.", "known_error": "It reads high. For about 35 chalcogenides, the value at 300 K was a median 1.3 times the measured one, and 1.1 to 2.1 for eight in ten. Such cells' Young's moduli average about 14% under the measured ones, so the speeds are probably a little low.", "longitudinal_and_transverse_speeds_km_per_s": [2.37, 1.27], "at_300_k_w_per_m_k": 0.27, "at_high_temperature_w_per_m_k": 0.27}, "thermodynamics": {"method": "Our harmonic sums over the same r²SCAN+rVV10 modes of our DFT code, at constant volume.", "known_error": "They weren't checked against measurements. They leave out anharmonicity, expansion, the glass transition and the configurational entropy.", "heat_capacity_j_per_g_k": {"100 K": 0.194, "150 K": 0.225, "200 K": 0.24, "250 K": 0.248, "300 K": 0.252, "400 K": 0.257, "500 K": 0.259, "600 K": 0.26}, "vibrational_entropy_at_300_k_j_per_k_and_mole_of_atoms": 43.6, "zero_point_energy_mev_per_atom": 23.8}, "vibrations": {"method": "Our sums over the same harmonic r²SCAN+rVV10 modes and Allen–Feldman diffusivities of our DFT code, with the cells pooled. A participation ratio is 1 where all atoms share a mode's energy equally.", "known_error": "They weren't checked against measurements. In four cells of various glasses, VASP's wavenumbers agreed within about 5 cm⁻¹ (root mean square). So small a cell describes the lowest band poorly, and overstates a localised mode's participation ratio.", "columns": ["per cent of the modes", "their mean diffusivity in mm²/s", "per cent of the conductivity at 300 K", "their mean participation ratio at Γ", "per cent of the infrared intensity at Γ, by the Born charges of cells 1, 2, 3, 5 and 6"], "by_wavenumber_per_cm": {"0 to 20": [2.4, 0.51, 11.2, 0.35, 0.3], "20 to 40": [9.2, 0.289, 24.6, 0.43, 1.9], "40 to 60": [12.5, 0.204, 23.5, 0.44, 3.9], "60 to 80": [13.7, 0.151, 19.0, 0.46, 5.4], "80 to 100": [11.2, 0.102, 10.4, 0.39, 6.3], "100 to 120": [6.4, 0.058, 3.3, 0.28, 5.6], "120 to 140": [5.1, 0.032, 1.4, 0.17, 7.3], "140 to 160": [5.6, 0.026, 1.3, 0.14, 6.6], "160 to 180": [5.3, 0.016, 0.8, 0.12, 6.1], "180 to 200": [4.5, 0.015, 0.6, 0.1, 8.3], "200 to 220": [5.0, 0.021, 0.9, 0.11, 9.2], "220 to 240": [5.5, 0.022, 1.0, 0.12, 11.9], "240 to 260": [5.1, 0.025, 1.0, 0.11, 12.1], "260 to 280": [4.4, 0.016, 0.6, 0.1, 8.3], "280 to 300": [3.3, 0.011, 0.3, 0.08, 5.2], "300 to 320": [0.7, 0.004, 0.0, 0.04, 1.7]}}, "dielectric_response": {"method": "Perturbation theory in r²SCAN+rVV10 by our DFT code, on one shifted k-point, with the ions' part from the harmonic modes at Γ. One soft mode can dominate that part in a cell, so these are medians over cells 1, 2, 3, 5 and 6.", "known_error": "These weren't checked against measurements, and defect levels in a quenched cell's gap can inflate them. In 99 chalcogenide cells the electronic constant was a median 6% above that of a method in VASP, and the static one 9%. In cells 1, 2, 3, 5 and 6, the program warned that the k-points may be too few for this response.", "electronic_dielectric_constant": 11.9, "static_dielectric_constant": 19.5, "mean_born_charges_e": {"Ge": 2.27, "Se": -1.65, "Te": -0.75}}, "run_times": ["r²SCAN+rVV10 relaxation, perturbation theory with a field and Allen–Feldman sums in our DFT code, 5 runs (100 atoms): 954 to 1,313 s each on 16 vCPUs (AMD EPYC).", "r²SCAN+rVV10 relaxation, perturbation theory and Allen–Feldman sums in our DFT code (100 atoms): 1,004 s on 16 vCPUs (AMD EPYC)."]}